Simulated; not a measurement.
{"formula": "Gd2Be2GeO7", "space_group": "P-42_1m", "property": "electric field gradients and quadrupole couplings", "method": {"name": "r²SCAN", "program": "dft", "known_error": "In our tests on 74 crystals, none a known magnet or with a U, 83 quadrupole couplings lay typically 10% from the measured ones, but small ones can be far off, and in four salts with nearly degenerate d orbitals Fe's Mössbauer splittings were mostly 1.6 to 3 times too large."}, "notes": ["The gradients are for atoms at rest. Vzz is the tensor's principal value of largest size. A coupling is the size of eQVzz/h, for the isotope's tabulated quadrupole moment Q (Stone, IAEA, INDC(NDS)-0833, 2021). A site's number counts its element's sites in the structure's order.", "Spin–orbit coupling is left out, which can move the gradients at and beside Gd. In our tests it moved some heavy elements' by next to nothing, and Bi's in Bi₂Se₃ by over half.", "The gradient at Gd is less sure than the known error says: in our tests on three metals, Gd's was 0.4 to 1.6 times the measured one.", "The gradients are those of the magnetic state, whose order, uneven filling of the orbitals or slight distortion can give a site a gradient or an asymmetry that the structure's symmetry forbids. Where it makes a site's atoms differ, the largest is given. An NQR line leaves out the hyperfine field of that order, which would split it.", "The remaining notes are on the crystal's structure and ground state.", "The gap in r²SCAN is typically 20 to 30% too narrow, by our tests.", "r²SCAN can choose the wrong magnetic order, or give one to a crystal that really has none."], "caution": "Some of these results are doubtful; see the notes after them.", "structure": {"cell": {"a": 7.464, "c": 4.826}, "sites": [["Gd", "4e", 0.1588, 0.6588, 0.4957], ["Be", "4e", 0.3653, 0.8653, 0.0451], ["Ge", "2a", 0, 0, 0], ["O", "2c", 0, 0.5, 0.8203], ["O", "4e", 0.3577, 0.8577, 0.7181], ["O", "8f", 0.08, 0.1719, 0.7889]], "relaxed_in": "r²SCAN", "starting_structure": "a measured one from the Crystallography Open Database"}, "values": {"sites": {"Gd": {"Vzz_1e21_V_per_m2": -23.4, "asymmetry": 0.01, "isotope": "155Gd", "quadrupole_coupling_size_MHz": 718, "highest_NQR_line_MHz": 359}, "Be": {"Vzz_1e21_V_per_m2": -0.45, "asymmetry": 0.65, "isotope": "9Be", "quadrupole_coupling_size_MHz": 0.572, "highest_NQR_line_MHz": 0.306}, "Ge": {"Vzz_1e21_V_per_m2": 0.45, "asymmetry": 0.0, "isotope": "73Ge", "quadrupole_coupling_size_MHz": 2.12, "highest_NQR_line_MHz": 0.353}, "O1": {"Vzz_1e21_V_per_m2": 0.6, "asymmetry": 0.69, "Vzz_axis": "along c", "isotope": "17O", "quadrupole_coupling_size_MHz": 0.374, "highest_NQR_line_MHz": 0.104}, "O2": {"Vzz_1e21_V_per_m2": 1.14, "asymmetry": 0.85, "Vzz_axis": "at 36° to its shortest bond (to Be)", "isotope": "17O", "quadrupole_coupling_size_MHz": 0.707, "highest_NQR_line_MHz": 0.192}, "O3": {"Vzz_1e21_V_per_m2": 7.53, "asymmetry": 0.19, "Vzz_axis": "towards a neighbouring Ge", "isotope": "17O", "quadrupole_coupling_size_MHz": 4.66, "highest_NQR_line_MHz": 1.39}}}, "ground_state": {"method": "r²SCAN", "program": "dft", "energy_above_hull_meV_per_atom": 0, "magnetic_order": "antiferromagnetic", "kind_of_order_is_decided_in_this_method": false}, "notes_on_the_results": {"notes": ["By Löwdin's projections, O1's p orbital along the axis of Vzz holds 1.67 electrons, and the two across it 1.68 each on average; O2's p orbital along the axis of Vzz holds 1.66 electrons, and the two across it 1.69 each on average; O3's p orbital along the axis of Vzz holds 1.55 electrons, and the two across it 1.74 each on average. These counts move charge from anions to cations, so they compare only between sites with like neighbours, and to about 0.03 electron. In our tests an imbalance of under 0.2 electron followed the gradient poorly.", "Where the asymmetry is near 1, Vzz's sign and axis say little.", "The remaining notes are on the crystal's structure and ground state.", "The magnetic order is undecided, since the lowest states are too close to rank with confidence."]}, "run_times": {"this_property": ["r²SCAN single point with electric field gradients (24 atoms, 144 k-points, spin-polarised): 66 s on 16 vCPUs (AMD EPYC).", "r²SCAN single point (24 atoms, 144 k-points, spin-polarised): 87 s on 16 vCPUs (AMD EPYC).", "Together these used 41 vCPU-minutes."]}}